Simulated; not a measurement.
{"formula": "KZnB3O6", "space_group": "P-1", "property": "Seebeck coefficient against doping and temperature", "of": {"carriers": "holes"}, "method": {"name": "Boltzmann equation at a constant relaxation time, on r²SCAN's bands with spin–orbit coupling", "program": "The DFT code and BoltzTraP2 26.3.1", "known_error": "In our only tests with gaps over 1 eV in r²SCAN, on three oxides and TiCoSb, whose gaps reach 2.2 eV, it fell short of all 14 measured coefficients, typically by a third."}, "notes": ["BoltzTraP2 interpolated the bands from 355 k-points that symmetry leaves distinct, and misses further points near the edges by about 1 meV.", "Each mass is that of one parabolic band with as many holes and the same conductivity or Seebeck coefficient.", "The values without an axis are for grains of all orientations side by side. In so low a symmetry the axes are the conductivity's principal ones, which are found anew at each doping and temperature.", "While one sign of carrier conducts, the coefficient depends on how the relaxation time changes with energy, and not on its length. The second set of values has scattering in proportion to the density of states, which in doped crystals missed measurements by more, nearly always falling short, and sometimes had the wrong sign.", "Doping only moves the Fermi level in the static crystal's bands, which is crude at 10²¹ per cm³. Phonon drag and polarons are left out, and whether the crystal can be so doped or so heated isn't calculated.", "The remaining notes are on the crystal's structure and ground state.", "The gap in r²SCAN is typically 20 to 30% too narrow, by our tests."], "caution": "Some of these results are doubtful; see the notes after them.", "structure": {"cell": {"a": 6.737, "b": 6.927, "c": 7.058, "alpha": 63.16, "beta": 72.05, "gamma": 68.97}, "sites": [["K", "2i", 0.2413, 0.2049, 0.4212], ["Zn", "2i", 0.1733, 0.8522, 0.1284], ["B", "2i", 0.2033, 0.3165, 0.8331], ["B", "2i", 0.2555, 0.6805, 0.5662], ["B", "2i", 0.4039, 0.5055, 0.9057], ["O", "2i", 0.1292, 0.1389, 0.8815], ["O", "2i", 0.1761, 0.4931, 0.6342], ["O", "2i", 0.2198, 0.8513, 0.3798], ["O", "2i", 0.3032, 0.3276, 0.9675], ["O", "2i", 0.3585, 0.5832, 0.0841], ["O", "2i", 0.3617, 0.6862, 0.7013]], "relaxed_in": "r²SCAN", "starting_structure": "a measured one from the Crystallography Open Database"}, "values": {"net_doping_per_cm3": [1e+18, 1e+19, 1e+20, 1e+21], "seebeck_coefficient_microvolt_per_K": {"300 K": [727, 528, 331, 144], "600 K": [792, 594, 395, 198], "900 K": [822, 624, 425, 227]}, "seebeck_coefficient_with_scattering_by_density_of_states_microvolt_per_K": {"300 K": [674, 476, 280, 102], "600 K": [760, 562, 364, 173], "900 K": [804, 606, 408, 213]}, "seebeck_coefficient_by_axis_microvolt_per_K": {"best conducting": {"300 K": [719, 521, 324, 141], "600 K": [790, 591, 393, 198], "900 K": [820, 622, 424, 225]}, "second": {"300 K": [744, 545, 348, 151], "600 K": [798, 600, 401, 202], "900 K": [824, 626, 427, 228]}, "third": {"300 K": [720, 522, 324, 132], "600 K": [785, 586, 388, 192], "900 K": [826, 627, 429, 233]}}, "conductivity_over_relaxation_time_1e18_per_ohm_m_s": {"300 K": [0.0067, 0.066, 0.66, 5.8], "600 K": [0.0046, 0.046, 0.46, 4.2], "900 K": [0.0036, 0.036, 0.35, 3.3]}, "conductivity_over_relaxation_time_by_axis_1e18_per_ohm_m_s": {"best conducting": {"300 K": [0.012, 0.12, 1.2, 10], "600 K": [0.0081, 0.08, 0.8, 7.3], "900 K": [0.0061, 0.061, 0.61, 5.7]}, "second": {"300 K": [0.006, 0.06, 0.6, 5.6], "600 K": [0.0046, 0.046, 0.45, 4.2], "900 K": [0.0036, 0.036, 0.35, 3.3]}, "third": {"300 K": [0.002, 0.02, 0.2, 1.7], "600 K": [0.0013, 0.013, 0.13, 1.2], "900 K": [0.00099, 0.0099, 0.098, 0.91]}}, "fermi_level_below_the_valence_band_top_eV": {"300 K": [-0.16, -0.1, -0.04, 0.03], "600 K": [-0.38, -0.26, -0.14, -0.01], "900 K": [-0.61, -0.43, -0.25, -0.06]}, "conductivity_mass_in_electron_masses": {"300 K": [4.2, 4.2, 4.3, 4.9], "600 K": [6.1, 6.1, 6.1, 6.7], "900 K": [7.9, 7.9, 8.0, 8.5]}, "seebeck_mass_in_electron_masses": {"300 K": [6.1, 6.1, 6.1, 5.7], "600 K": [5.0, 5.0, 5.0, 4.7], "900 K": [4.2, 4.2, 4.2, 4.0]}, "highest_power_factor_over_relaxation_time_1e10_W_per_m_K2_s": {"300 K": 12, "600 K": 17, "900 K": 17}, "doping_at_that_power_factor_per_cm3": {"300 K": 7e+20, "600 K": 1e+21, "900 K": 1e+21}, "seebeck_coefficient_at_that_power_factor_microvolt_per_K": {"300 K": 173, "600 K": 198, "900 K": 227}, "gap_of_these_bands_eV": 5.13}, "ground_state": {"method": "r²SCAN", "program": "dft", "energy_above_hull_meV_per_atom": 6, "magnetic_order": "none"}, "notes_on_the_results": {"notes": ["The bands have a gap of 5.13 eV, against a gap of 5.13 eV without spin–orbit coupling.", "Within 0.3 eV of their top, the valence bands have maxima at a point near k = (0.18, 0.47, −0.17) (2 valleys), at a point near k = (0.32, 0.58, 0.03) (2 valleys, 0.10 eV lower) and at a point near k = (0.15, 0.27, 0.18) (2 valleys, 0.29 eV lower). Here k is in the reciprocal axes of the conventional cell. Valleys with a barrier of under 15 meV between them count as one.", "The highest power factor is sought among the dopings of 10¹⁷ to 10²¹ per cm³ that give the coefficient the carriers' own sign, and leave the Fermi level within 0.5 eV of the gap. At 600 and 900 K it is still rising at one of those limits."]}, "run_times": {"this_property": ["r²SCAN+SOC single point with band energies, 3 runs (22 atoms, 48 k-points): from 32 s (bands at 62 k-points) to 75 s (bands at 257 k-points) on 16 vCPUs (AMD EPYC), summing to 2.4 min.", "BoltzTraP2, band interpolation and Boltzmann transport (22 atoms, 11 bands, 355 irreducible k-points): 7 s on 4 vCPUs (Intel Xeon).", "BoltzTraP2, band interpolation and search for valleys (22 atoms, 11 bands, 355 irreducible k-points): 3 s on 4 vCPUs (Intel Xeon).", "Together these used 39 vCPU-minutes."]}}